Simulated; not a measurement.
{"formula": "Co2Si3", "space_group": "P-4c2", "property": "lattice thermal conductivity", "of": {"temperature_K": 300}, "method": {"name": "harmonic phonons by finite displacements in r²SCAN", "program": "Our DFT code for the forces and phonopy 4.13 for the interpolation, with our own scripts for the force constants and sums", "known_error": "In our tests of r²SCAN, 11 of 136 crystals with a measured structure had an imaginary mode, and in 7 crystals whose lowest mode was at 20i to 73i cm⁻¹, VASP's lay within 9 cm⁻¹ of it."}, "notes": ["The electrons are smeared by 0.15 eV, which weakens any anomaly that comes from the Fermi surface.", "The k-points can move a metal's low modes far: in our tests a denser mesh raised one by half in one metal, and made a large imaginary one real in another.", "The spectrum is that of this magnetic state, and weak moments that the real metal lacks could hide an instability.", "The remaining notes are on the crystal's structure and ground state.", "A real form can lie above another if it is made at high pressure or temperature. DFT can also misrank two forms, as r²SCAN puts rutile above anatase, and hcp Co above bcc.", "r²SCAN puts the magnetic metals Cr, Fe and Co too low in energy beside many of their compounds, so one that has been made can seem unstable, most of all where that element is among its competing phases."], "caution": "Some of these results are doubtful; see the notes after them.", "values": {"conductivity_W_per_m_K": null}, "structure": {"cell": {"a": 5.349, "c": 8.336}, "sites": [["Co", "2a", 0, 0, 0.25], ["Co", "2d", 0.5, 0.5, 0], ["Co", "4i", 0, 0.5, 0.1304], ["Si", "4e", 0.3276, 0.3276, 0.25], ["Si", "8j", 0.152, 0.3007, 0.9057]], "relaxed_in": "r²SCAN", "starting_structure": "a calculated one from the Materials Project"}, "ground_state": {"method": "r²SCAN", "program": "our DFT code", "energy_above_hull_meV_per_atom": 264, "magnetic_order": "ferromagnetic"}, "notes_on_the_results": {"notes": ["No conductivity was calculated, since the Boltzmann equation needs every phonon to be real.", "The imaginary modes weren't calculated again with more k-points, although too few can make one where the bands are steep.", "There are imaginary modes at 6 of the 6 wavevectors that were calculated. The lowest calculated mode is 126i cm⁻¹ at M. It has 71% of its kinetic energy on Co and 29% on Si. Co moves furthest. So in r²SCAN the crystal would distort at 0 K, but that functional can invent such a mode in a magnetic metal. In our test it gave a stable ferromagnet (hcp Co) a mode of about 250i cm⁻¹ in two codes, where PBEsol has a real one at 266 cm⁻¹.", "The remaining notes are on the crystal's structure and ground state.", "Another structure of this formula, one from OQMD in space group P-3m1, lies 204 meV per atom below the crystal.", "DFT often gives a metal weak moments that the real one lacks, so this one's may not be real."]}, "run_times": {"this_property": ["Our DFT code, r²SCAN single point, 75 runs (spin-polarised): from 33 s (20 atoms, 256 k-points) to 6.0 min (40 atoms, 128 k-points) on 16 vCPUs (AMD EPYC), summing to 4.6 h.", "phonopy, phonon spectrum and thermal properties from given force constants (20 atoms): 2 s on 4 vCPUs (AMD EPYC).", "phonopy, phonon density of states from given force constants (20 atoms): 2 s on 4 vCPUs (AMD EPYC).", "Together these used 73 vCPU-hours."]}}